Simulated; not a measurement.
{"formula": "BiGaAl2Se6", "space_group": "C2/c", "property": "dielectric response", "method": {"name": "r²SCAN perturbation theory for the field, and r²SCAN+rVV10 finite displacements for the vibrations, at 0 K", "program": "dft", "known_error": "In our tests of r²SCAN on salts of Pb or Bi, without spin–orbit coupling, the static permittivity was typically 17% from the measured one and up to 68% (12 crystals), and no electronic permittivity under 10 was compared with a measurement."}, "notes": ["The indices and the reflectance, at normal incidence, hold well below the gap and above the vibrations, and the polarisability is by Clausius and Mossotti's relation. A single permittivity is a mean over directions, and the single index and the reflectance follow from the mean electronic permittivity. The principal indices are listed lowest first, and the birefringence is their spread.", "Tensors have x along a and y in the plane of a and b, and a Born tensor is that of the atom at its site's listed position, with a row for each direction of the field. An element's sites are numbered in the structure's order.", "The listed frequencies are harmonic, at Γ and transverse, with each degenerate set given once. Stability away from Γ wasn't calculated.", "The remaining notes are on the crystal's structure and ground state.", "Without spin–orbit coupling, the gap in r²SCAN+rVV10 of a compound of Pb, Bi or Po can be far wider than the real one, as it is in PbTe and Bi₂Te₃.", "With spin–orbit coupling a gap in r²SCAN+rVV10 is usually too narrow, so it needn't be nearer the real one than the gap without."], "values": {"static_permittivity": 12.8, "electronic_permittivity": 6.3, "ionic_permittivity": 6.51, "refractive_index": 2.51, "principal_refractive_indices": [2.237, 2.551, 2.719], "birefringence": 0.482, "reflectance_below_the_gap": 0.185, "electronic_polarisability_Å3_per_formula_unit": 43.1, "static_permittivity_tensor": [[8.75, 0, -5.05], [0, 11.7, 0], [-5.05, 0, 18.0]], "electronic_permittivity_tensor": [[5.33, 0, -0.82], [0, 6.51, 0], [-0.82, 0, 7.06]], "born_charges_e": [{"site": "Bi", "mean": 4.03, "tensor": [[2.42, 0, -1.85], [0, 3.92, 0], [-1.57, 0, 5.75]]}, {"site": "Ga", "mean": 2.16, "tensor": [[1.07, 0, -0.33], [0, 2.54, 0], [-0.37, 0, 2.88]]}, {"site": "Al", "mean": 2.47, "tensor": [[1.91, 0.28, -0.17], [-0.68, 3.3, 0.35], [-0.47, -0.24, 2.21]]}, {"site": "Se1", "mean": -1.61, "tensor": [[-1.31, 0.32, 0.28], [0.06, -1.69, -0.53], [0.53, -0.6, -1.83]]}, {"site": "Se2", "mean": -1.83, "tensor": [[-0.81, -0.43, 0.28], [-0.27, -2.89, -0.35], [0.2, -0.16, -1.79]]}, {"site": "Se3", "mean": -2.13, "tensor": [[-1.53, -0.4, 0.69], [-0.22, -1.95, 0.15], [0.71, 0.54, -2.9]]}], "infrared_active_frequencies_cm-1": [34, 49, 58, 58, 73, 82, 93, 94, 106, 115, 118, 141, 147, 151, 162, 168, 179, 204, 222, 230, 258, 266, 294, 357, 387, 400, 411], "permittivity_that_each_adds": [0.13, 0.46, 0.68, 0.12, 0.91, 0.63, 0.0, 0.51, 0.0, 0.03, 1.26, 0.05, 0.06, 0.07, 0.1, 0.34, 0.01, 0.02, 0.14, 0.1, 0.0, 0.08, 0.36, 0.12, 0.0, 0.0, 0.33], "other_optical_frequencies_cm-1": [29, 43, 56, 61, 71, 73, 84, 92, 105, 107, 114, 116, 125, 129, 144, 148, 156, 162, 183, 195, 201, 226, 227, 261, 265, 269, 310, 337, 438, 445], "highest_polar_longitudinal_frequency_cm-1": 444}, "structure": {"cell": {"a": 13.541, "b": 12.949, "c": 6.958, "beta": 112.06}, "sites": [["Bi", "4e", 0, 0.09, 0.25], ["Ga", "4e", 0, 0.8203, 0.25], ["Al", "8f", 0.0723, 0.413, 0.1248], ["Se", "8f", 0.1221, 0.4277, 0.5018], ["Se", "8f", 0.1274, 0.2503, 0.0683], ["Se", "8f", 0.129, 0.0663, 0.6891]], "relaxed_in": "r²SCAN+rVV10", "starting_structure": "a calculated one from the Alexandria database"}, "ground_state": {"method": "r²SCAN+rVV10", "program": "dft", "energy_above_hull_meV_per_atom": 60, "magnetic_order": "none"}, "notes_on_the_results": {"notes": ["Light that passes straight through the layers has indices of 2.551 and 2.719, which differ by 0.168.", "For a field straight across the layers the static permittivity is 6.53. Of the 6.51 that the ions add to the mean permittivity, 1.26 comes from the vibration at 118 cm⁻¹ (kinetic energy 84% Se and 10% Bi), 0.91 from that at 73 cm⁻¹ (55% Se, 23% Bi and 19% Ga) and 0.68 from that at 58 cm⁻¹ (69% Se, 12% Bi and 10% Al). The lowest vibration that adds 0.1 or more is at 34 cm⁻¹ (60% Se and 29% Bi), and adds 0.13. The polar vibrations' mean frequency, weighted by what each adds and taken over inverse squares, is 81 cm⁻¹.", "The lowest optical vibration's kinetic energy is 51% Se and 48% Bi, and the highest one's 86% Al and 14% Se.", "The structure's symmetry forbids piezoelectricity."]}, "run_times": {"this_property": ["r²SCAN+rVV10 finite-difference Γ-point phonons with their ground state (20 atoms, 32 k-points): 8.6 min on 16 vCPUs (Intel Xeon).", "r²SCAN DFPT permittivity and Born charges with their ground state (20 atoms, 32 k-points, further k-points of its own for the field's response): 49 s on 16 vCPUs (Intel Xeon).", "Together these used 2.5 vCPU-hours."]}}